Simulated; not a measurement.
{"formula": "AcMn3Cr4O12", "space_group": "Im-3", "property": "effective masses", "method": {"name": "r²SCAN+U without spin–orbit coupling or phonons, as the bare bands' conductivity masses, averaged over each edge's carriers at 300 K", "program": "The DFT code and BoltzTraP2 26.3.1"}, "notes": ["The distance to the next band is the least at one k-point, among the states within 0.1 eV of the edge.", "Spin–orbit coupling on its heavy atoms can change the masses markedly.", "The moments are held in their order, which a real crystal may have lost at 300 K. Another order, even of nearly the same energy, can halve or double a heavy mass.", "These masses can depend strongly on the U, and with the same U two codes differed by a quarter in one of our tests. Real carriers in such a crystal may hop as small polarons, which are left out.", "The remaining notes are on the crystal's structure and ground state.", "In our tests on oxides, the gap in r²SCAN with a U missed measured ones by 0.5 eV on average, and was about as often too wide as too narrow.", "r²SCAN+U can choose the wrong magnetic order, or give one to a crystal that really has none."], "caution": "Some of these results are doubtful; see the notes after them.", "structure": {"cell": {"a": 7.448}, "sites": [["Mn", "6b", 0, 0.5, 0.5], ["Cr", "8c", 0.25, 0.25, 0.25], ["Ac", "2a", 0, 0, 0], ["O", "24g", 0, 0.1787, 0.3122]], "relaxed_in": "r²SCAN+U (U = 1.7 eV on Mn and 1 eV on Cr)", "starting_structure": "a calculated one from the Alexandria database"}, "values": {"electron_mass_mₑ": 16, "electron_density_of_states_mass_mₑ": 21, "effective_density_of_conduction_states_at_300_K_per_cm3": 2.5e+21, "distance_to_the_next_conduction_band_of_its_spin_eV": 0.0, "hole_mass_mₑ": 4.0, "hole_density_of_states_mass_mₑ": 8.3, "effective_density_of_valence_states_at_300_K_per_cm3": 6e+20, "distance_to_the_next_valence_band_of_its_spin_eV": 0.0}, "ground_state": {"method": "r²SCAN+U", "program": "dft", "energy_above_hull_meV_per_atom": 0, "magnetic_order": "antiferromagnetic"}, "notes_on_the_results": {"notes": ["Three bands of one spin meet at the conduction bottom, to within 5 meV.", "Three bands of one spin meet at the valence top, to within 5 meV.", "The gap of these bands, 1.92 eV, is well under HSE06's, 3.35, but HSE06 can overstate the gaps of such compounds, so either may be the nearer.", "The magnetic cell is twice as large as the crystal's primitive cell. That folds the bands, so the next band can be the same one, brought from another wavevector."], "on_the_method": {"known_error": "We have no test on magnets or on bands as narrow as its electrons' and holes', whose masses depend strongly on the functional and the U, and whose real carriers often hop as small polarons."}}, "run_times": {"this_property": ["r²SCAN+U single point with band energies, 7 runs (40 atoms, 108 k-points, spin-polarised): from 2.9 min (bands at 15 k-points) to 14 min (bands at 160 k-points) on 16 vCPUs (Intel Xeon), summing to 53 min.", "BoltzTraP2, band interpolation and Boltzmann transport (40 atoms, 22 bands, 126 irreducible k-points): 7 s on 4 vCPUs (Intel Xeon).", "Together these used 14 vCPU-hours."]}}